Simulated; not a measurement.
{"formula": "BiFe6O2(PO4)6", "space_group": "Pm", "property": "relaxed structure and formation energy", "method": {"name": "r²SCAN+U (U = 2.5 eV on Fe)", "program": "our DFT code", "known_error": "On oxides and halides with a U in our tests, it missed measured formation enthalpies by 0.03 eV per atom and volumes by 1% on average. Its competing phases and elements may have used any of our builds. Put on one zero, their energies agreed within 0.13 meV per atom in nine of ten, but about one magnetic run in fifty ended in another state."}, "notes": ["A learned potential took the relaxation's first steps, and DFT finished it. No distortion of lower symmetry was looked for, except any that an order of spins or orbitals brings, so the crystal may be unstable against one.", "The values with spin–orbit coupling rest on a further run, with no atom moved and the spins started along c. All the others leave it out. In our tests on six compounds, our DFT code and VASP differed by 0.01 eV per atom on average in the coupling's effect on the formation energy.", "The hull is built from a list of measured and predicted phases of these elements, in the same method. Most of those were relaxed by a learned potential and then loosely by DFT, which in a few left the potential's cell as it was.", "The energies of the metals with a U, and of O₂, F₂ and Cl₂, each have a shift that is fitted to measured formation enthalpies.", "The states at the Fermi level are averaged over about 0.1 eV.", "A label such as Fe1 counts that element's sites, in the structure's order.", "r²SCAN+U can choose the wrong magnetic order, or give one to a crystal that really has none."], "caution": "Some of these results are doubtful; see the notes after them.", "structure": {"cell": {"a": 7.555, "b": 6.314, "c": 10.276, "beta": 100.1}, "sites": [["Bi", "1a", -0.0027, 0, 0.0005], ["Fe", "1a", -0.0011, 0, 0.387], ["Fe", "1a", 0.4228, 0, 0.6175], ["Fe", "1b", 0.2989, 0.5, 0.9902], ["Fe", "1b", 0.8568, 0.5, 0.7409], ["Fe", "2c", 0.6425, 0.2551, 0.1916], ["P", "1a", 0.3335, 0, 0.2949], ["P", "1a", 0.3889, 0, 0.9455], ["P", "1a", 0.8578, 0, 0.6691], ["P", "1b", 0.4223, 0.5, 0.6993], ["P", "1b", 0.9151, 0.5, 0.4195], ["P", "1b", 0.9651, 0.5, 0.0668], ["O", "1a", 0.1389, 0, 0.2118], ["O", "1a", 0.284, 0, 0.4353], ["O", "1a", 0.4353, 0, 0.8089], ["O", "1a", 0.5638, 0, 0.0495], ["O", "1a", 0.665, 0, 0.5915], ["O", "1a", 0.776, 0, 0.2776], ["O", "1a", 0.9908, 0, 0.5739], ["O", "1b", 0.157, 0.5, 0.1407], ["O", "1b", 0.2987, 0.5, 0.8011], ["O", "1b", 0.53, 0.5, 0.0879], ["O", "1b", 0.6192, 0.5, 0.7716], ["O", "1b", 0.7359, 0.5, 0.3153], ["O", "1b", 0.8678, 0.5, 0.5572], ["O", "1b", 0.9951, 0.5, 0.9216], ["O", "2c", 0.0218, 0.3055, 0.391], ["O", "2c", 0.2653, 0.1855, 0.9722], ["O", "2c", 0.3869, 0.3039, 0.6098], ["O", "2c", 0.4366, 0.1985, 0.271], ["O", "2c", 0.8589, 0.2985, 0.0909], ["O", "2c", 0.8931, 0.1903, 0.7646]], "relaxed_in": "r²SCAN+U (U = 2.5 eV on Fe)", "before_relaxation": {"source": "a calculated one from the Alexandria database", "space_group": "Pm", "cell": {"a": 7.66, "b": 6.402, "c": 10.407, "beta": 100.17}, "sites": [["Bi", "1a", 0, 0, 0], ["Fe", "1a", 0.0039, 0, 0.3878], ["Fe", "1a", 0.4245, 0, 0.6187], ["Fe", "1b", 0.2953, 0.5, 0.9913], ["Fe", "1b", 0.8567, 0.5, 0.7389], ["Fe", "2c", 0.6434, 0.2537, 0.1911], ["P", "1a", 0.3352, 0, 0.2946], ["P", "1a", 0.3889, 0, 0.9455], ["P", "1a", 0.8596, 0, 0.6704], ["P", "1b", 0.4234, 0.5, 0.6987], ["P", "1b", 0.913, 0.5, 0.4198], ["P", "1b", 0.9627, 0.5, 0.0642], ["O", "1a", 0.14, 0, 0.2133], ["O", "1a", 0.2878, 0, 0.4346], ["O", "1a", 0.4349, 0, 0.8104], ["O", "1a", 0.5618, 0, 0.0501], ["O", "1a", 0.6667, 0, 0.5957], ["O", "1a", 0.7738, 0, 0.274], ["O", "1a", 0.9897, 0, 0.575], ["O", "1b", 0.1537, 0.5, 0.1392], ["O", "1b", 0.303, 0.5, 0.8029], ["O", "1b", 0.5302, 0.5, 0.0889], ["O", "1b", 0.6204, 0.5, 0.7682], ["O", "1b", 0.7356, 0.5, 0.3138], ["O", "1b", 0.8622, 0.5, 0.5562], ["O", "1b", 0.9962, 0.5, 0.9203], ["O", "2c", 0.0177, 0.3056, 0.3937], ["O", "2c", 0.2652, 0.1854, 0.9713], ["O", "2c", 0.383, 0.3029, 0.614], ["O", "2c", 0.4369, 0.1977, 0.2699], ["O", "2c", 0.8573, 0.299, 0.0874], ["O", "2c", 0.8953, 0.1897, 0.766]]}}, "values": {"formation_energy_eV_per_atom": -2.084, "energy_above_hull_meV_per_atom": 51, "band_gap_eV": 0.0, "states_at_fermi_level_per_eV_per_atom": 0.17, "unenhanced_sommerfeld_coefficient_mJ_per_K2_per_mol_of_atoms": 0.39, "density_g_per_cm3": 3.94, "volume_Å3_per_atom": 12.37, "magnetic_order": "antiferromagnetic", "kind_of_order_is_decided_in_this_method": false, "net_moment_μB_per_formula_unit": 0.0, "formation_energy_with_spin_orbit_eV_per_atom": -2.07, "band_gap_with_spin_orbit_eV": 0.0, "states_at_fermi_level_with_spin_orbit_per_eV_per_atom": 0.17, "dimensions_of_bonding": 3, "is_polar": true, "nearest_neighbours_Å": {"P–O": 1.5, "Fe–O": 1.85, "Bi–O": 2.25}, "neighbours": {"Bi": "7 O at 2.25 to 2.70 Å", "Fe1": "6 O at 1.85 to 2.24 Å [FeO₆ octahedron, uneven bonds, angles 66 to 115°]", "Fe2 and Fe4": "5 O at 1.88 to 1.98 Å", "Fe3": "6 O (5 at 1.86 to 2.03 and 1 at 2.28 Å) [FeO₆ octahedron, uneven bonds, angles 66 to 112°]", "Fe5": "6 O at 1.91 to 2.19 Å [FeO₆ octahedron, uneven bonds, angles 76 to 104°]", "P1, P2, P3, P4, P5 and P6": "4 O at 1.50 to 1.57 Å", "O1, O16 and O19": "1 P at 1.55 to 1.56 Å, 1 Fe at 2.01 to 2.24 Å and 1 Bi at 2.25 to 2.42 Å", "O2, O4 and O12": "1 P at 1.55 to 1.57 Å and 2 Fe at 1.98 to 2.19 Å", "O3, O5, O7, O8, O9, O11, O13, O15, O17 and O18": "1 P at 1.50 to 1.54 Å and 1 Fe at 1.88 to 2.03 Å (P–O–Fe 102 to 169°)", "O6 and O10": "3 Fe at 1.85 to 2.02 Å", "O14": "1 P at 1.55 Å and 2 Fe at 1.96 and 2.28 Å", "O20": "1 P at 1.54 Å, 1 Fe at 1.98 Å (P–O–Fe 133°) and 1 Bi at 2.70 Å"}, "shortest_distances_of_other_pairs_Å": {"Fe–Fe": 3.09, "Bi–Fe": 3.91}, "lowest_mixture_of_other_formulas": [{"formula": "FePO4", "space_group": "P-1", "share_of_atoms": 0.769, "formation_energy_eV_per_atom": -2.197, "structure_is_from": "the Materials Project"}, {"formula": "BiPO4", "space_group": "P2_1/c", "share_of_atoms": 0.154, "formation_energy_eV_per_atom": -2.187, "structure_is_from": "the Materials Project"}, {"formula": "Fe2O3", "space_group": "R-3c", "share_of_atoms": 0.064, "formation_energy_eV_per_atom": -1.703, "structure_is_from": "the Materials Project"}, {"formula": "O2", "share_of_atoms": 0.013}], "energy_above_that_mixture_meV_per_atom": 51}, "notes_on_the_results": {"notes": ["Through its 7 O, Bi shares edges with 2 P, and corners with 7 Fe and 3 P. Through its 5 to 6 O, each Fe shares edges with 0 to 2 Fe and 0 to 1 P, and corners with 0 to 2 Bi, 1 to 3 Fe (Fe–O–Fe 124 to 129°) and 3 to 5 P. Through its 4 O, each P shares edges with 0 to 1 Bi and 0 to 1 Fe, and corners with 0 to 2 Bi and 3 to 5 Fe.", "The formation energy is relative to rhombohedral Bi, Fe's fitted energy, black P (measured enthalpies usually start from red P or else from white P, which lies higher) and O₂'s fitted energy.", "The FePO₄ in the mixture lies 17 meV per atom below a measured form, which is in space group P3_121 (COD 1518115).", "No other structure of this formula was found to lie lower.", "The magnetic order is undecided, since the lowest states are too close to rank with confidence.", "Occupations of the d shells' natural orbitals, out of 1 for each spin, with U = 2.5 eV on Fe: Fe1, majority 1.00, 0.99 × 3, 0.90 and minority 0.27, 0.22, 0.14 × 2, 0.09; Fe2, majority 0.99 × 4, 0.95 and minority 0.24, 0.18, 0.15, 0.10 × 2; Fe3, majority 1.00, 0.99 × 3, 0.98 and minority 0.25, 0.21, 0.14, 0.11, 0.08; Fe4, majority 0.99 × 5 and minority 0.22, 0.19, 0.12 × 2, 0.08. Other sites are left out.", "The electrons with a U may settle in several states, and this is the lowest that a search found in this cell.", "Its Fermi level lies about 0.3 eV below a gap of about 2.0 eV, with 2 holes between them for every 78 atoms. A functional without exact exchange, or a high symmetry, can spread out a carrier that the real crystal traps.", "The crystal comes out as a metal with its U, which suits insulators: a U favours moments, and an order of charges or orbitals that would open a gap can be missed."]}, "run_times": {"relaxation_and_ground_state": ["The learned potential PET-OMat, first guess at the structure, which DFT may not use (39 atoms): 22 s on 4 vCPUs (AMD EPYC).", "Our DFT code, r²SCAN+U single point, 61 runs (spin-polarised): from 20 s (39 atoms, 18 k-points) to 3.6 min (78 atoms, 96 k-points) on 16 vCPUs, summing to 62 min.", "Our DFT code, r²SCAN+U search for the lowest filling of the orbitals (39 atoms, 8 k-points, spin-polarised, light settings): 6.0 min on 4 vCPUs (AMD EPYC).", "Our DFT code, r²SCAN+U search for the lowest filling of the orbitals (78 atoms, 4 k-points, spin-polarised, light settings): 69 s on 16 vCPUs (AMD EPYC).", "Our DFT code, r²SCAN+U relaxation, 6 runs (spin-polarised): from 1.9 min (39 atoms, 80 k-points, 7 steps) to 8.1 min (78 atoms, 50 k-points, 10 steps) on 16 vCPUs (AMD EPYC), summing to 24 min.", "Our DFT code, r²SCAN+U single point (39 atoms, 60 k-points, light settings): 2.0 min on 16 vCPUs (AMD EPYC).", "Our DFT code, r²SCAN+U single point with band energies (78 atoms, 96 k-points, bands at 108 k-points, spin-polarised): 8.2 min on 16 vCPUs (AMD EPYC).", "Our DFT code, r²SCAN+U single point with density of states (78 atoms, 30 k-points, 240-point k-mesh for the density of states, spin-polarised): 5.2 min on 16 vCPUs (AMD EPYC).", "Our DFT code, r²SCAN+U+SOC single point with density of states (78 atoms, 30 k-points, 240-point k-mesh for the density of states): 18 min on 16 vCPUs (AMD EPYC).", "Together these used 33 vCPU-hours."]}}